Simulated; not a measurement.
{"formula": "Ba2CaBi2", "space_group": "Cmc2_1", "property": "large polarons", "method": {"name": "r²SCAN+rVV10, by Fröhlich's model and Feynman's solution of it, from the band masses, the Born charges and the vibrations at Γ, with the response to a field in r²SCAN", "program": "dft", "known_error": "In our tests on six simple semiconductors and halides, the electrons' coupling lay within 20% of the value that follows from measurements in five (listed by Devreese, arXiv:cond-mat/0004497) and was half of it in CuCl (whose measured phonon we took from memory), and holes, edges of d or f bands and compounds of Pb, Bi or Po weren't tested."}, "notes": ["Spin–orbit coupling is left out. Where an edge is made of the levels of Bi, other than s levels, it can change that carrier's mass severalfold, and the other values change with the mass.", "Masses are in electron masses, at the polar phonons' energy from each band edge, and α is the Fröhlich coupling. The model leaves out short-range forces, which can trap a carrier whatever its α.", "Here k is in the reciprocal vectors of the cell that is given.", "The remaining notes are on the crystal's structure and ground state.", "Without spin–orbit coupling, the gap in r²SCAN+rVV10 of a compound of Pb, Bi or Po can be far wider than the real one, as it is in PbTe and Bi₂Te₃.", "With spin–orbit coupling a gap in r²SCAN+rVV10 is usually too narrow, so it needn't be nearer the real one than the gap without."], "caution": "Some of these results are doubtful; see the notes after them.", "values": {"electron_frohlich_coupling": 1.02, "electron_polaron_binding_meV": 14, "electron_polaron_mass_m_e": 0.43, "hole_frohlich_coupling": null, "hole_polaron_binding_meV": null, "hole_polaron_mass_m_e": null, "mean_longitudinal_polar_phonon_meV": 14}, "structure": {"cell": {"a": 5.169, "b": 19.292, "c": 8.694}, "sites": [["Ba", "4a", 0, 0.0361, 0], ["Ba", "4a", 0, 0.2018, 0.3338], ["Ca", "4a", 0, 0.404, 0.1521], ["Bi", "4a", 0, 0.1762, 0.7428], ["Bi", "4a", 0, 0.438, 0.7903]], "relaxed_in": "r²SCAN+rVV10", "starting_structure": "a calculated one from the Alexandria database"}, "ground_state": {"method": "r²SCAN+rVV10", "program": "dft", "energy_above_hull_meV_per_atom": 1, "magnetic_order": "none"}, "notes_on_the_results": {"notes": ["ε∞ is 8.47 and ε₀ is 14.9, and 1/ε∞ − 1/ε₀, as a mean over directions, is 0.0511. The longitudinal polar modes that screen most lie between 11 and 23 meV.", "Electrons, at the zone-boundary point k = (0, 1, 0): the conductivity mass is 0.35, and α uses ⟨√m⟩² = 0.39. Summed over the polar modes, α is 1.02, and with a mean phonon of 14 meV the length √(ħ/2mω) is 26.6 Å. The polaron is bound by 14.2 meV, and its mass is 0.43. With the band's anisotropy, the coupling is taken to add to the polaron's mass as α = 1.16 would in a round band. By direction and band, the masses run from about 0.19 to 0.67 or more, so one mass stands for them only roughly.", "Holes, at Γ: the conductivity mass is 0.60, and α uses ⟨√m⟩² = 0.69. Summed over the polar modes, α is 1.35, and with a mean phonon of 14 meV the length √(ħ/2mω) is 20.1 Å. The polaron is bound by 18.9 meV, and its mass is 0.81. With the band's anisotropy, the coupling is taken to add to the polaron's mass as α = 1.64 would in a round band. By direction and band, the masses run from about 0.28 to 1.3 or more, so one mass stands for them only roughly. None of these numbers for the holes counts as a value, since in r²SCAN+rVV10 another valley at the zone-boundary point k = (0, 1, 0), or a flat stretch of the band, lies within 0.05 eV of their edge, and the model leaves that out.", "With so narrow a calculated gap, ε∞ and a light band's mass can be far off, and the polarons' values with them."]}, "run_times": {"this_property": ["r²SCAN+rVV10 finite-difference Γ-point phonons with their ground state (10 atoms, 48 k-points): 84 s on 16 vCPUs (AMD EPYC).", "r²SCAN DFPT permittivity and Born charges with their ground state (10 atoms, 48 k-points, 324-point k-mesh for the density and further k-points of its own for the field's response): 1.9 min on 16 vCPUs (AMD EPYC).", "r²SCAN+rVV10 single point with band energies, 2 runs (10 atoms, 24 k-points, bands at 56 k-points): 14 to 19 s each on 16 vCPUs (AMD EPYC).", "r²SCAN+rVV10 single point with band energies, 2 runs (10 atoms, 24 k-points, bands at 4 k-points): 15 to 16 s each on 4 vCPUs (AMD EPYC).", "Together these used 63 vCPU-minutes."]}}